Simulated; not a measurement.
{"formula": "KEr2CuS4", "space_group": "Cmcm", "property": "band gap", "method": {"name": "HSE06, without phonons or spin–orbit coupling", "program": "our DFT code", "known_error": "In our tests on 80 compounds of Cu or Ag, HSE06 missed the measured gap by 0.35 eV on average, and was usually too narrow."}, "notes": ["Real 4f levels can lie within the gap, and absorb light below it.", "Coordinates of k are in the reciprocal axes of the conventional cell.", "The remaining notes are on the crystal's structure and ground state.", "Er is calculated as trivalent, with its 4f electrons held in the core, so their moment and levels are left out. Its PAW file is pslibrary's, regenerated with an added f projector that was set by agreement with VASP."], "values": {"band_gap_eV": 1.96, "gap_type": "indirect", "valence_top_at": "Γ", "conduction_bottom_at": "zone-boundary point k = (0, 1, 0)", "least_direct_gap_eV": 2.11, "least_direct_gap_at": "zone-boundary point k = (0, 1, 0)"}, "structure": {"cell": {"a": 3.913, "b": 13.337, "c": 13.588}, "sites": [["K", "4c", 0, 0.1095, 0.25], ["Er", "8f", 0, 0.3657, 0.0631], ["Cu", "4c", 0, 0.8365, 0.25], ["S", "4a", 0, 0, 0], ["S", "4c", 0, 0.4307, 0.25], ["S", "8f", 0, 0.263, 0.6103]], "relaxed_in": "r²SCAN", "starting_structure": "a calculated one, made by putting other elements into a structure from the Materials Project or the Crystallography Open Database and relaxing it with the learned potential PET-OMat"}, "ground_state": {"method": "r²SCAN", "program": "our DFT code", "energy_above_hull_meV_per_atom": 0, "band_gap_eV": 1.22, "magnetic_order_without_4f_moments": "none"}, "run_times": {"this_property": ["Our DFT code, HSE06 single point with band energies (16 atoms, 40 k-points, bands at 2 k-points): 4.9 min on 16 vCPUs (Intel Xeon)."]}}